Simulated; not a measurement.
{"step": "Mo(C6H6)(CO)3* → Mo(cyclo[CCHCHCHCHCH])(CO)3* + H*", "covered_by": "CO*, 16 in the cell, or 9.1 a nm²", "abbreviations": {"C6H6": "benzene, C6H6"}, "face": "Mo(110)", "about": "Part of a network of reactions for the thermal atomic layer deposition of Mo on itself. The slab was cut from the crystal at rev-vdW-DF2's lattice (a = 3.149 Å), and is 6.7 Å thick, with its lowest 50% of atoms held. In rev-vdW-DF2's tests of this slab with Cl, CO and an adatom, a finer k-mesh than the energies' moved an energy of adsorption by up to 0.03 eV (1.5%), a wider cell (where the site was the same) by 0.02 eV (0.8%), and more held layers by 0.02 eV (0.9%), where the percentages are of those energies' mean size. ", "method": "Plane-wave PAW DFT in our DFT code. rev-vdW-DF2 made the structures and vibrations, from starts that learned potentials proposed, and r²SCAN+rVV10, optB88-vdW and RPBE are single points on those structures. optB88-vdW is close kin to rev-vdW-DF2, so their agreement shows little. RPBE has no dispersion, so it binds large fragments too weakly, to the slab and to each other. A star marks what is adsorbed. Energies are electronic, with no zero-point energy unless they say so. PET-MAD ran with D3 dispersion. The slab is Mo100, with its lowest 50 atoms held, in a cell of 1.75 nm² by 25 Å, with a dipole correction. Its k-mesh is 2×2 shifted for structures and 3×3 for energies, which are extrapolated from a Gaussian smearing of 0.2 eV. Each energy had a search for lower electronic states. rev-vdW-DF2's also tested for a magnet, and the other methods have spin only where it found one. In a bond or a structure the slab's atoms are marked (s) and the layer's (l), and z is from the slab's highest atom under the layer alone. Atoms count as bonded within 1.22 times the sum of their covalent radii plus 0.1 Å, and hollows of different stacking aren't told apart. Wavenumbers are with the slab held still, so by the reduced mass the stretch of a bond to one of its atoms is too low, by up to about half where that atom is much the lighter. The layer is held still too, so the stretch of a heavy atom's bond to one of its light atoms can be several times too low. The layer's copies are spectators, and whatever the equation names is added to them. Every structure has that same count, which stay whole on the slab but are arranged anew, and its energy is taken against the layer alone, as its own search arranged it, which needn't be the lowest way. What is added can squeeze the spectators into the rest of a small cell, which can cost more than on a wide face at this coverage. Only a metal atom that is added, bare or in a complex, may bond to spectators, and not if one of its ligands is their like. Any other bond to one counts as another species, and so as another step. Whether such a layer would form, or last at a process's temperature, isn't tested here. Each reactant and product is at its lowest found, in a cell of its own with the whole layer. But Mo(C6H6)(CO)3* was sought by landing the free molecule, so a lower form may lie behind a barrier. A path may pass through such a form, and the values still count from the given one.", "the_layer_alone_in_rev-vdW-DF2": {"copies_by_their_bonds": {"C to 1 Mo": 5, "C to 3 Mo": 4, "C to 2 Mo": 3, "C to 2 Mo; O to 1 Mo": 2, "C to 3 Mo; O to 1 Mo": 1, "C to 4 Mo; O to 2 Mo": 1}}, "search": "The learned potential PET-MAD began 18 scans and 40 guesses with the bonds half made, tried tops in 64 further arrangements of the spectators, and refined the lowest. A further search put DFT's top on the clean face among the spectators. DFT tried only the lowest few paths, and a lower one may exist. Moves between sites, of the spectators too, are taken to be faster than the step.", "known_errors": ["Against 15 barriers of small molecules on Ru, Rh, Ir and NiAl, derived from measurements (three are those of functionals that match molecular beams, one of them RPBE), the mean absolute error was 0.41 eV (46% of the mean size) in rev-vdW-DF2, 0.50 (55%) in r²SCAN+rVV10, 0.35 (39%) in optB88-vdW and 0.16 (18%) in RPBE. On average rev-vdW-DF2 put the 7 from the gas 0.56 eV (77%) too low, the 5 splittings on the surface 0.29 eV (31%) too low and the 3 recombinations 0.28 eV (22%) too high. In rev-vdW-DF2, 29 differences between them of over 0.2 eV (0.87 on average) were 58% off, and 86% had the right sign. So rev-vdW-DF2 missed our pass mark (0.2 eV and 25%, with differences under 50% off and 85% right in sign). RPBE met it. Trends between faces are barely tested. No measured case had a halogen, a precursor or a large ligand, or was on Mo or a silicide.", "In all 26 whole reactions that were checked against tabulated enthalpies (of metal halides, carbonyls and RuO₄), all four methods put the way from the gaseous precursor to the film too far uphill, by a mean 1.6 to 1.9 eV a molecule (47% to 57% of the mean size). Their spread doesn't show this error, and how it's shared among the steps is unknown.", "That check is of clean faces. Among spectators only two values were checked, water's binding among O on Ru and CO's barrier to burning among O on Rh (with 0.44 of a layer, against the measured 0.5), and the mean absolute error was 0.18 eV (20% of the mean size) in rev-vdW-DF2, 0.33 (37%) in r²SCAN+rVV10, 0.18 (21%) in optB88-vdW and 0.27 (30%) in RPBE. These are too few for a pass.", "A lower arrangement may exist. A fragment that is no step's reactant has seldom had such a start.", "Of 161 random states and tops on covered faces, a search twice as long from another seed found one lower by over 0.1 eV for 29 (18%), by 1.12 eV at most, and only a higher one for 25. It found one for 1 of the 2 that had none.", "In 14 random cases with no spin in the narrower cells, VASP's r²SCAN+rVV10 gave the saddles' heights over their two ends within 0.008 eV of this program's on average (1.0% of their mean size), and 0.04 eV at worst."], "outcome": "The top is a saddle that was converged on DFT's forces, with a negative curvature along its mode. DFT relaxations from its two sides gave the structures before and after it. Those could stop at 0.05 eV/Å, so either may be a shelf and no true minimum.", "top_above_the_reactants_eV": {"covered": {"rev-vdW-DF2": 2.85, "r²SCAN+rVV10": 2.95, "optB88-vdW": 2.98, "RPBE": 3.12, "range": "0.27 eV, 9% of their mean size (0.13 eV without RPBE)"}, "clean": {"rev-vdW-DF2": 1.15, "r²SCAN+rVV10": 1.29, "optB88-vdW": 1.22, "RPBE": 1.18}}, "top_above_the_free_molecule_eV": {"covered": {"rev-vdW-DF2": -1.93, "r²SCAN+rVV10": -2.39, "optB88-vdW": -1.69, "RPBE": 2.04, "range": "4.43 eV, 220% of their mean size (0.70 eV without RPBE)", "signs": "differ, but only by RPBE's"}, "clean": {"rev-vdW-DF2": -4.17, "r²SCAN+rVV10": -4.56, "optB88-vdW": -3.84, "RPBE": -1.49}}, "rise_of_the_top_from_the_clean_face_eV": {"rev-vdW-DF2": 2.25, "r²SCAN+rVV10": 2.18, "optB88-vdW": 2.16, "RPBE": 3.53, "range": "1.37 eV, 54% of their mean size (0.09 eV without RPBE)", "signs": "agree"}, "rates": {"about": "By transition-state theory, at kT/h over the highest in free energy of the top and the two sides, with no tunnelling, diffusion or count of equivalent paths. Where two fragments meet, a constant is per site, and is to be multiplied by both coverages. The adsorbate's atoms vibrate harmonically on a rigid slab, with imaginary modes and those under 50 cm⁻¹ raised to that, which understates the entropy of what is loosely bound. They leave out the layer's own vibrations and the entropy of its arrangements. The products apart have no energy here, so no rise to them is counted.", "°C": [200, 300, 400], "forward": {"rev-vdW-DF2_zero_point_change_to_the_top_eV": -0.19, "rev-vdW-DF2_prefactor_over_the_top_at_300_°C_per_s": "5.9e+13", "log10_rate_constant_per_s": {"rev-vdW-DF2": [-14.7, -9.7, -6.1], "r²SCAN+rVV10": [-15.8, -10.5, -6.8], "optB88-vdW": [-16.2, -10.8, -7.1], "RPBE": [-17.6, -12.0, -8.1], "range": [2.9, 2.3, 2.0], "range_without_RPBE": [1.5, 1.1, 1.0]}}, "from_the_gas": {"about": "Of an ideal gas that is trapped at every collision, and then either leaves or takes this step, on 15 sites a nm². It assumes a free way to where the path begins, which may be a ready hole in the layer, so the real chance may be orders of magnitude lower.", "collisions_per_site_and_s_at_10_Pa": [5000.0, 4600.0, 4200.0], "log10_chance_per_collision_if_the_way_in_is_free": {"rev-vdW-DF2": [0.0, 0.0, 0.0], "r²SCAN+rVV10": [0.0, 0.0, 0.0], "optB88-vdW": [0.0, 0.0, 0.0], "RPBE": [-27.9, -24.2, -21.7], "range": [27.9, 24.2, 21.7], "range_without_RPBE": [0.0, 0.0, 0.0]}}}, "in_rev-vdW-DF2": {"apart": {"Mo(C6H6)(CO)3*": "Mo to 3 Mo; C to 3 Mo (×3); O to 2 Mo (×2); O to 1 Mo"}, "along_the_path": {"before": {"eV_against_the_top_on_the_structures_mesh": -0.59, "parting_C10–H11_Å": 1.1, "bonded": "Mo to 3 Mo; C to 3 Mo (×2); O to 1 Mo; O to 2 Mo"}, "top": {"eV_against_the_top_on_the_structures_mesh": 0.0, "parting_C10–H11_Å": 1.51, "bonded": "Mo to 3 Mo; C to 1 Mo; H to 1 Mo; C to 3 Mo (×2); O to 1 Mo; O to 2 Mo"}, "after": {"eV_against_the_top_on_the_structures_mesh": -0.46, "parting_C10–H11_Å": 2.53, "bonded": "Mo to 3 Mo; C to 1 Mo; H to 3 Mo; C to 3 Mo (×2); O to 1 Mo; O to 2 Mo"}}, "at_the_top": {"bonds_to_the_slab_Å": {"Mo1–Mo(s)": [2.94, 2.97, 3.0], "C10–Mo(s)": [2.28], "H11–Mo(s)": [1.87], "C16–Mo(s)": [2.19, 2.33, 2.46], "O17–Mo(s)": [2.08], "C18–Mo(s)": [2.15, 2.26, 2.28], "O19–Mo(s)": [2.11, 2.31]}, "own_bonds_Å": {"Mo1–C2": 2.43, "Mo1–C4": 2.39, "C2–C4": 1.41, "Mo1–C6": 2.38, "C4–C6": 1.41, "Mo1–C8": 2.37, "C6–C8": 1.42, "Mo1–C10": 2.41, "C8–C10": 1.43, "Mo1–C12": 2.43, "C2–C12": 1.41, "C10–C12": 1.43, "Mo1–C14": 2.0, "C14–O15": 1.15, "Mo1–C16": 2.06, "C16–O17": 1.28, "Mo1–C18": 2.08, "C18–O19": 1.35}, "bader_charge_e": -1.6, "bader_charges_e": {"Mo1": 1.22, "C2": -0.08, "C4": -0.08, "C6": -0.09, "C8": -0.12, "C10": -0.32, "C12": -0.08, "C14": 0.92, "O15": -1.06, "C16": 0.03, "O17": -1.07, "C18": -0.26, "O19": -1.04}, "work_function_eV": {"the_layer_alone": 6.41, "with_it": 5.62}, "wavenumbers_cm-1": "960i 61 93 113 116 141 152 162 171 203 232 257 288 296 315 331 363 380 403 412 436 448 467 474 489 521 574 585 603 616 647 783 843 909 924 962 974 992 1011 1034 1066 1140 1144 1252 1289 1338 1377 1398 1460 1481 1505 2022 3106 3114 3117 3129 3250", "to_the_nearest_spectators_Å": ["H9–C(l) 2.23", "H13–C(l) 2.25", "H11–C(l) 2.31"], "structure_Å": "Mo1 0.00 0.00 2.29; C2 1.65 -0.14 4.06; H3 2.10 0.71 4.57; C4 0.44 -0.70 4.53; H5 -0.05 -0.30 5.41; C6 -0.14 -1.79 3.84; H7 -1.07 -2.24 4.18; C8 0.49 -2.29 2.67; H9 0.02 -3.12 2.15; C10 1.69 -1.72 2.13; H11 2.54 -2.75 1.44; C12 2.26 -0.66 2.90; H13 3.19 -0.22 2.58; C14 -1.13 1.23 3.40; O15 -1.63 1.92 4.16; C16 0.36 1.86 1.48; O17 0.42 3.07 1.88; C18 -1.75 -0.49 1.27; O19 -3.07 -0.39 1.53; Mo(s) -0.40 -1.65 -0.15; Mo(s) -1.23 1.00 -0.20; Mo(s) 1.45 0.92 -0.17; Mo(s) 2.26 -1.69 -0.08; Mo(s) 0.48 3.52 -0.16; Mo(s) -3.06 -1.64 -0.16; Mo(s) -4.02 0.90 -0.13; C(l) 1.04 -5.03 1.63; C(l) 5.13 0.40 1.63; C(l) 3.90 -4.59 1.78"}}, "notes": ["The two faces' tops are bound in unlike ways, so their difference includes a change of path."], "doubts": ["The barrier to getting through the layer from the gas has no estimate here, and may be what limits this step.", "Some of these results are doubtful; see the notes after them."], "notes_on_the_results": {"doubts": ["On PET-MAD 14 of 112 starts of Mo(C6H6)(CO)3* on the clean face broke up, so it may split as it lands. Its state is only the lowest that stayed whole."]}, "run_times": ["a search for a fragment's layers with the learned potential PET-MAD (166 atoms): 9,360 s on 16 vCPUs (AMD EPYC).", "anneals by molecular dynamics, and relaxations with a learned potential, and not DFT (132 atoms): 78 s on one shared H100.", "relaxations with a learned potential, and not DFT (132 atoms): 2 s on one shared H100.", "rev-vdW-DF2 relaxation of a slab in our DFT code, 4 runs (132 atoms): 332 to 587 s each on 16 vCPUs (AMD EPYC, Intel Xeon).", "rev-vdW-DF2 single point on a slab in our DFT code, with a search for lower electronic states, 3 runs (132 atoms): 94 to 720 s each on 16 vCPUs (AMD EPYC).", "a search for a fragment's poses with the learned potential PET-MAD (119 atoms): 2,247 s on 16 vCPUs (AMD EPYC).", "a search for a step's saddles with the learned potential PET-MAD, 3 runs (119 to 151 atoms): 2,031 to 2,711 s each on 16 vCPUs (AMD EPYC).", "a search for a fragment's poses among spectators with the learned potential PET-MAD (151 atoms): 1,855 s on 16 vCPUs (Intel Xeon).", "rev-vdW-DF2 search for a saddle and its ends in our DFT code, with the learned potential PET-MAD choosing the steps, 3 runs (151 atoms): 1,336 to 2,455 s each on 16 vCPUs (AMD EPYC, Intel Xeon).", "r²SCAN+rVV10 single point on a slab in our DFT code, with a search for lower electronic states, 2 runs (132 to 151 atoms): 402 to 774 s each on 16 vCPUs (AMD EPYC, Intel Xeon).", "optB88-vdW single point on a slab in our DFT code, with a search for lower electronic states, 2 runs (132 to 151 atoms): 175 to 207 s each on 16 vCPUs (Intel Xeon).", "RPBE single point on a slab in our DFT code, with a search for lower electronic states, 2 runs (132 to 151 atoms): 109 to 113 s each on 16 vCPUs (AMD EPYC).", "a run of our DFT code that needed more memory (151 atoms): 537 s on 16 vCPUs (Intel Xeon).", "rev-vdW-DF2 single point on a slab in our DFT code, with a search for lower electronic states (151 atoms): 351 s on 32 vCPUs (AMD EPYC).", "rev-vdW-DF2 force constants of an adsorbate by finite differences in our DFT code, 4 runs (151 atoms): 1,172 to 2,766 s each on 16 vCPUs (AMD EPYC, Intel Xeon)."]}